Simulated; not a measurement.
{"formula": "MgRu2Si2", "space_group": "I4/mmm", "property": "optical response and colour of a metal", "method": {"name": "r²SCAN", "program": "dft", "known_error": "In our tests on 21 metals, its reflectance near 633 nm missed the measured one by 4 percentage points in the median, but by 19 to 28 in copper, TiN and AuAl₂, and in an earlier test by 38 in VN."}, "notes": ["The spectrum is that of independent particles, without local fields or spin–orbit coupling. The free electrons' damping isn't calculated, but taken as 0.1 eV. The transitions between bands are smeared by 0.1 eV, and their lifetimes, which would smooth peaks and dips, are left out.", "A reflectance is a flat surface's at normal incidence, and the colour is that of its mirror reflection in daylight. They and ε are means over polarisations. The film is free-standing and has that mean ε, and the sunlight is AM1.5G. The sphere is far smaller than the wavelength, and a value for a range is a mean over photon energy.", "The lowest plasmon is taken as the first energy at which ε₁ rises through zero with an ε₂ under 2, or under 5 if that zero is sharp. The strongest peak of energy loss can lie far higher. Over 8 eV ε₁ often grazes zero, so the plasmon can be many eV wide, and another zero could have counted. Its energy hasn't been tested against measurement."], "values": {"unscreened_plasma_energy_of_free_electrons_eV": 3.02, "least_unscreened_plasma_energy_over_polarisations_eV": 2.5, "polarisation_of_plasmon_and_onset": "across c", "lowest_plasmon_eV": 21.09, "interband_onset_eV": null, "reflectance_percent": {"450 nm": 47, "550 nm": 54, "633 nm": 59, "650 nm": 59}, "permittivity_at_633_nm": {"ε1": -2.7, "ε2": 23}, "interband_ε2": {"0.5 eV": 9.5, "0.75 eV": 11, "1 eV": 15, "1.25 eV": 27, "1.5 eV": 34, "2 eV": 21, "3 eV": 9.1, "5 eV": 8.9}, "plasmonic_quality_−ε1/ε2_at_633_nm": 0.12, "colour_CIELAB": {"L*": 79, "a*": 0, "b*": 8, "C*": 8}, "sunlight_absorbed_by_an_opaque_piece_percent": 47, "daylight_through_a_10_nm_film_percent": 24, "width_of_hyperbolic_range_eV": 0.0, "absorption_of_a_small_sphere_in_water_um2_per_um3": {"400 to 700 nm": 19, "700 to 1350 nm": 3.1}, "mean_interband_ε2_from_800_to_2500_nm": 19}, "structure": {"cell": {"a": 4.128, "c": 9.189}, "sites": [["Mg", "2a", 0, 0, 0], ["Ru", "4d", 0, 0.5, 0.25], ["Si", "4e", 0, 0, 0.3711]], "relaxed_in": "r²SCAN", "starting_structure": "a calculated one, made by putting other elements into a structure from the Materials Project or the Crystallography Open Database and relaxing it with the learned potential PET-OMat"}, "ground_state": {"method": "r²SCAN", "program": "dft", "energy_above_hull_meV_per_atom": 33, "magnetic_order": "none"}, "notes_on_the_results": {"notes": ["The free electrons' plasma energy is 3.02 eV (3.3 across c and 2.5 along c). The plasmon is given for light polarised across c, where the crystal conducts best. That polarisation's ε₁ first rises through zero at 0.57 eV, but with an ε₂ of 19 that is too damped to count as a plasmon. The lowest zero that is sharp, or has little loss, is the plasmon at 21.09 eV.", "Up to 8 eV, the mean ε₂ of the transitions between bands has local peaks of 37 at 1.6 eV, 11 at 4.0 eV and 7.2 at 7.4 eV. For light polarised across c, the ε₂ of the transitions between bands is already over 1 at 0.3 eV, the lowest energy that is looked at, so no onset is given. A clear window, in which it stays under 1 just above the plasmon, is looked for only where the plasmon lies under 5 eV.", "At 633 nm, by axis, ε is 3.7 + 22i across c and −15 + 24i along c. Depending on the polarisation, it reflects 53% across c and 70% along c, a contrast of 17 points.", "Between 0.5 and 5 eV, a small sphere of it in water absorbs with its most prominent peak at 2.96 eV, where its cross-section for each volume is 32 μm² per μm³ and ε is −0.54 + 5.7i for the polarisation that absorbs most. By 5 eV that cross-section has risen further, to 53. The sphere's plasmon needs ε₁ near −3.5 and a small ε₂.", "From 4.40 eV to 5.20 eV, ε₁ is negative for one polarisation and positive for another, and that is the widest of several such stretches. But to count as hyperbolic it has to be larger in size than ε₂ in both, and no such range is 0.05 eV wide. Within that stretch it comes nearest at 4.64 eV, where ε is −1.2 + 9.5i across c and 4.3 + 9.8i along c."]}, "run_times": {"this_property": ["r²SCAN single point with independent-particle optics (5 atoms, 864 k-points, 61 bands, k·p interpolation between the k-points): 41 s on 4 vCPUs (Intel Xeon)."]}}